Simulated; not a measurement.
{"formula": "DyMoO4Cl", "space_group": "C2/m", "property": "point defect", "of": {"defect": "Zr on Dy's site"}, "method": {"name": "r²SCAN supercell at one k-point, searched from several starting structures in PBEsol, corrected for its size, and set against HSE06's band edges", "program": "VASP 6.6.1, with our DFT code for the band edges and the permittivity, and pydefect 0.10.1 for the correction"}, "notes": ["Charges from +1 to −1 were calculated, in a supercell of 56 atoms whose images lie 9.9 Å apart. There, at one mean-value k-point, away from Γ, VASP relaxed eleven defect structures with PBEsol, and then, with r²SCAN, the best at each charge that the defect held. A relaxation stops, often at its first step in the second functional, once it is predicted to gain under 4 meV more in the first or 8 meV in the second, and that gain is counted. One that runs out of steps may have up to 50 meV left. The size correction (after Kumagai and Oba) uses a static permittivity of 8.2 to 9.9 by axis.", "Aligned by the mean electrostatic potential, HSE06's valence-band top lies 0.52 eV below r²SCAN's, and its conduction-band bottom 0.34 eV above r²SCAN's, whose gap is 2.95 eV with the supercell's settings. The 4f electrons of Dy are held in the core, so any band edge, level or trapping that they would bring is left out. Unless it is said below, a deep level stays put while those edges move, so its depth changes by that edge's shift.", "The competing phases have Dy only as trivalent, so a real phase with another valence could raise the defect's least cost.", "Only the nearest neighbours are listed, so longer bonds may be left out. In such a compound of Mo, HSE06's gap may be too wide as well as too narrow, and the levels' depths err with it. The edges' error also passes into the formation energies of charged states, and of those with a shallow or localised carrier.", "The remaining notes are on the crystal's structure and ground state.", "Dy is calculated as trivalent, with its 4f electrons held in the core, so their moment and levels are left out. Its PAW file is pslibrary's, regenerated with an added f projector that was set by agreement with VASP.", "The gap in r²SCAN is usually too narrow, but the 4f levels that are left out, above all Pr's and Tb's, can really lie inside a wide gap, and make the real one narrower still."], "caution": "Some of these results are doubtful; see the notes after them.", "structure": {"cell": {"a": 10.223, "b": 7.224, "c": 6.82, "beta": 107.25}, "sites": [["Dy", "4i", 0.2229, 0, 0.1105], ["Mo", "4i", 0.3625, 0, 0.7315], ["O", "4i", 0.2953, 0, 0.4654], ["O", "4i", 0.4584, 0, 0.2007], ["O", "8j", 0.1997, 0.3106, 0.1529], ["Cl", "4i", 0.0092, 0, 0.7636]], "relaxed_in": "r²SCAN", "starting_structure": "a calculated one from the Materials Project"}, "values": {"host_band_gap_eV": 3.8, "stable_charges": [1, 0], "further_charges_may_be_stable": true, "transition_levels": [{"charges": "+1/0", "above_valence_band_eV": 2.38, "below_conduction_band_eV": 1.42, "kind": "electron localised at the defect"}], "formation_energy_with_fermi_level_at_valence_band_top_eV": {"+1": -1.58, "0": 0.8}, "formation_energy_with_fermi_level_in_mid_gap_eV": 0.32, "growth_for_these_energies": {"favours_the_defect": "most", "chemical_potentials_from_elements_at_0_K_eV": {"Zr": -6.4, "Dy": -6.92}, "in_equilibrium_with": ["Cl₂ gas at 1000 K and 1 bar", "solid MoO₂ from the Materials Project", "solid ZrO₂ from the Materials Project"]}, "unpaired_electrons_outside_4f_shells": {"+1": 0, "0": 1}, "capture_of_a_carrier": {"charge_before": 0, "captures": "hole", "zero_phonon_line_eV": 2.38, "relaxation_energy_eV": 1.22, "mean_phonon_energy_meV": 66, "huang_rhys_factor": 18.5, "classical_barrier_to_nonradiative_capture_eV": 0.28, "emission_peak_if_radiative_eV": 1.16, "emission_width_at_300_K_eV": 0.72}}, "ground_state": {"method": "r²SCAN", "program": "our DFT code", "energy_above_hull_meV_per_atom": 0, "magnetic_order_without_4f_moments": "none"}, "notes_on_the_results": {"notes": ["At the level (+1/0) the electron is localised on a single Mo (one with 4 O neighbours). Its energy is taken from the orbital that it fills, in the distorted cell with that orbital empty, since r²SCAN would spread it out, and moves with the conduction-band bottom from r²SCAN to HSE06. It isn't known whether the defect can turn negative, since no starting structure put a second electron into the first one's distortion.", "At a charge of +1, it has 6 O at 2.13 to 2.52 Å and 2 Cl at 2.57 to 2.68 Å, where Dy had 6 O at 2.28 to 2.56 Å and 2 Cl at 2.70 to 2.75 Å. At a charge of 0 the defect has the localised electron. 71% of its orbital is on one Mo, with 13% in all on two O nearby. The Mo's 4 bonds to O, of 1.73 to 1.79 Å, lengthen by between 0.02 and 0.11 Å. The Mo moves 0.18 Å relative to those neighbours.", "At a charge of 0 the defect can capture a hole from the valence-band top, which frees 2.38 eV. The atoms then move, by 3.0 amu^½ Å in mass-weighted distance, and give 1.22 eV to phonons, so the emission peaks at 1.16 eV. Of that relaxation, 0.29 eV is the correction for the cell's size, mostly for the ions' polarisation beyond it. The motion and its forces are only those within the cell. By the forces that set off that motion, the phonons' mean energy is 66 meV, and so the Huang–Rhys factor is 19. That makes the band 0.67 eV wide at half its height in the cold, and 0.72 eV at 300 K. The two states' parabolas cross 0.28 eV up, which is the classical barrier to capture without light. Any error in HSE06's gap passes into these energies. Stiff modes rule the phonons' mean energy, so the Huang–Rhys factor is a lower bound. This isn't the light of a transition within Zr's own d or f shells, which wasn't calculated. The hole is taken from its band's edge, though by this method it first traps itself in this crystal, by 0.85 eV, which would lower the zero-phonon line by as much. In our tests in GaN, this method's emission peaks were 0.15 to 0.9 eV too low.", "Where Zr has a partly filled d or f shell, its levels are less sure, since r²SCAN misplaces such a shell. At a charge of −1 the extra electrons spread widely from each of the search's usual starting structures that settled in PBEsol, whose conduction band lies too low. So four distorted starting structures were relaxed again at a k-point where that band lies 0.19 eV higher. None gave a settled structure with those electrons localised in the gap. A DX centre isn't ruled out.", "By this method an electron also traps itself in the perfect crystal, by 0.74 eV, so no more than the rest of its depth binds it to the defect.", "Cl₂ and O₂ are taken as no richer than at 1000 K and 1 bar, and all else is at 0 K. With the Fermi level less than 1.58 eV above the valence-band top its energy is below zero, so it would form until it had pushed the Fermi level back."], "on_the_method": {"known_error": "Twenty donors' levels were 0.15 eV from measured ones on average, but the seven deeper than 0.1 eV were 0.4 off and the worst 1.4; formation energies were 0.5 eV off for Schottky and Frenkel pairs, nearly all in halides, and a like calculation of neutral oxygen vacancies was 0.8 eV off."}}, "run_times": {"this_property": ["Our DFT code, r²SCAN single point (14 atoms, 48 k-points): 18 s on 4 vCPUs (Intel Xeon).", "Our DFT code, HSE06 single point with band energies (14 atoms, 48 k-points, bands at 5 k-points): 2.0 min on 16 vCPUs (Intel Xeon).", "Our DFT code, r²SCAN single point with band energies (14 atoms, 84 k-points, bands at 4 k-points): 22 s on 4 vCPUs (Intel Xeon).", "Our DFT code, r²SCAN DFPT Γ-point phonons, permittivity and Born charges with their ground state (14 atoms, 48 k-points): 9.4 min on 16 vCPUs (Intel Xeon).", "pydefect, finite-size charge corrections, 20 runs: 2 to 4 s each on 4 vCPUs, summing to 48 s.", "Its runs, timed or not, include those on the perfect crystal, and any on an element, but not those behind its hull of competing phases."]}}